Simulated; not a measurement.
{"formula": "VRu3", "space_group": "Pmm2", "property": "Bader charges", "method": {"name": "r²SCAN, with Bader's analysis of the density", "program": "our DFT code", "known_error": "In our tests on over 100 crystals, our DFT code's and VASP's mean charges of an element differed by 0.01 e in the median, and by about 0.3 e at most, in perchlorates, where our DFT code's match a calculation with all the electrons."}, "notes": ["Sites are numbered by element in the order of the structure's list, and are given only where an element's atoms differ by 0.05 e or more.", "A Bader charge is not an oxidation state: in a salt it's usually smaller, and in an alloy it also counts how the atoms share the space.", "Our own script averages the atoms' charges, and gives any maximum of the density on a bond between two like atoms of a non-metal or metalloid to those atoms.", "Electrons between the atoms, as in an electride, count as an atom's unless the density has a maximum there."], "caution": "The crystal's structure or ground state is in some doubt; see the notes after the results.", "values": {"mean_charges_e": {"V": 1.08, "Ru": -0.36}, "charges_of_unlike_sites_e": {"Ru1": -0.21, "Ru2": -0.39, "Ru3": -0.48}, "mean_basin_volumes_Å3": {"V": 9.4, "Ru": 14.8}}, "structure": {"cell": {"a": 2.755, "b": 4.239, "c": 4.603}, "sites": [["V", "1a", 0, 0, 0], ["Ru", "1b", 0, 0.5, 0.3576], ["Ru", "1c", 0.5, 0, 0.5092], ["Ru", "1d", 0.5, 0.5, 0.8724]], "relaxed_in": "r²SCAN", "starting_structure": "a calculated one from the Alexandria database"}, "ground_state": {"method": "r²SCAN", "program": "our DFT code", "energy_above_hull_meV_per_atom": 90, "magnetic_order": "none"}, "notes_on_the_results": {"notes": ["The remaining notes are on the crystal's structure and ground state.", "Another structure of this formula, one from the Materials Project in space group P6_3/mmc, lies 19 meV per atom below the crystal."]}, "run_times": {"this_property": ["Our DFT code, r²SCAN single point with Bader charges (4 atoms, 3,740 k-points): 65 s on 4 vCPUs (Intel Xeon)."]}}